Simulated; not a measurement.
{"formula": "Ag2PbF4", "space_group": "I4_1/amd", "property": "effective masses", "method": {"name": "r²SCAN without spin–orbit coupling or phonons, as the bare bands' conductivity masses, averaged over each edge's carriers at 300 K", "program": "The DFT code and BoltzTraP2 26.3.1", "known_error": "We have no test on bands as narrow as its holes', whose masses depend strongly on the functional, and whose real carriers often hop as small polarons, while in our tests the electrons' masses of 12 semiconductors were 8% off HSE06's."}, "notes": ["A carrier's mass is the harmonic mean over directions.", "The distance to the next band is the least at one k-point, among the states within 0.1 eV of the edge.", "Spin–orbit coupling on its heavy atoms can change the masses markedly.", "Coordinates of k are in the reciprocal axes of the conventional cell.", "The remaining notes are on the crystal's structure and ground state.", "r²SCAN puts Cu's and Ag's filled d levels too high, so such a compound's gap is typically 1 to 2 eV too narrow, and can close.", "With spin–orbit coupling a gap in r²SCAN is usually too narrow, so it needn't be nearer the real one than the gap without."], "caution": "Some of these results are doubtful; see the notes after them.", "structure": {"origin_choice": 2, "cell": {"a": 7.619, "c": 7.682}, "sites": [["Ag", "8c", 0, 0, 0], ["Pb", "4b", 0, 0.25, 0.375], ["F", "16h", 0, 0.0699, 0.6736]], "relaxed_in": "r²SCAN", "starting_structure": "a calculated one from the Alexandria database"}, "values": {"electron_mass_mₑ": 1.5, "electron_masses_by_direction_mₑ": {"in the ab plane": 6.0, "along c": 0.6}, "electron_density_of_states_mass_mₑ": 7.9, "effective_density_of_conduction_states_at_300_K_per_cm3": 5.5e+20, "conduction_bottom_at": "zone-boundary point k = (0.5, 0, 0.5)", "distance_to_the_next_conduction_band_eV": 1.07, "hole_mass_mₑ": 5.2, "hole_masses_by_direction_mₑ": {"in the ab plane": 3.7, "along c": 30}, "hole_density_of_states_mass_mₑ": 5.6, "effective_density_of_valence_states_at_300_K_per_cm3": 3.3e+20, "valence_top_at": "Γ", "distance_to_the_next_valence_band_eV": 0.01}, "ground_state": {"method": "r²SCAN", "program": "dft", "energy_above_hull_meV_per_atom": 32, "magnetic_order": "none"}, "notes_on_the_results": {"notes": ["HSE06 puts the valence top near k = (0.67, 0, 0), so the holes' masses may differ from these."]}, "run_times": {"this_property": ["r²SCAN single point with band energies, 2 runs (14 atoms, 45 k-points): 3 s (bands at 2 k-points) and 7 s (bands at 36 k-points) on 4 vCPUs (AMD EPYC).", "r²SCAN single point with band energies, 4 runs (14 atoms, 45 k-points): from 8 s (bands at 252 k-points) to 22 s (bands at 320 k-points) on 16 vCPUs, summing to 61 s.", "BoltzTraP2, band interpolation and Boltzmann transport (14 atoms, 9 bands, 446 irreducible k-points): 7 s on 4 vCPUs (Intel Xeon).", "Together these used 17 vCPU-minutes."]}}